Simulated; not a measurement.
{"formula": "VFe3As4", "space_group": "Pm", "property": "relaxed structure and formation energy", "method": {"name": "r²SCAN", "program": "dft", "known_error": "On magnetic metals in our tests, it missed measured formation enthalpies by 0.08 eV per atom and volumes by 2% on average. Its competing phases and elements may have used any of our builds. Put on one zero, their energies agreed within 0.13 meV per atom in nine of ten, but about one magnetic run in fifty ended in another state."}, "notes": ["A learned potential took the relaxation's first steps, and DFT finished it. No distortion of lower symmetry was looked for, except any that an order of spins or orbitals brings, so the crystal may be unstable against one.", "The hull is built from a list of measured and predicted phases of these elements, in the same method. Most of those were relaxed by a learned potential and then loosely by DFT, which in a few left the potential's cell as it was.", "In our tests the cohesive energies of 22 transition metals missed by 0.4 eV per atom on average, and a compound carries its elements' errors in proportion.", "The states at the Fermi level are averaged over about 0.1 eV.", "A label such as Fe1 counts that element's sites, in the structure's order.", "The formation energy is relative to bcc V, ferromagnetic bcc Fe and black As (not its usual form).", "Our list of phases has no other structure of this formula, so none was compared.", "r²SCAN puts the magnetic metals Cr, Fe and Co too low in energy beside many of their compounds, so one that has been made can seem unstable, most of all where that element is among its competing phases. In our tests, the formation energies of CoSb, Co₂P, Zr₂Co, HfCo₂, FeGe, FeSi and Cr₃Si lay about 0.1 to 0.2 eV per atom above measured ones, but those of Pt's alloys with Cr or Fe (CrPt₃, FePt, FePt₃ and Fe₃Pt) lay about as far below.", "r²SCAN can give a metal moments that are too large, or that the real one lacks, and can choose the wrong order."], "caution": "Some of these results are doubtful; see the notes after them.", "structure": {"cell": {"a": 5.543, "b": 3.396, "c": 6.239, "beta": 89.92}, "sites": [["V", "1a", 0, 0, 0], ["Fe", "1a", 0.4919, 0, 0.073], ["Fe", "1b", 0.4935, 0.5, 0.498], ["Fe", "1b", 0.9958, 0.5, 0.5918], ["As", "1a", 0.2089, 0, 0.3711], ["As", "1a", 0.7046, 0, 0.7109], ["As", "1b", 0.2959, 0.5, 0.8592], ["As", "1b", 0.7804, 0.5, 0.2164]], "relaxed_in": "r²SCAN", "before_relaxation": {"source": "a calculated one from the Open Quantum Materials Database", "space_group": "Pm", "cell": {"a": 5.509, "b": 3.341, "c": 6.105, "beta": 90.18}, "sites": [["V", "1a", 0, 0, 0], ["Fe", "1a", 0.4926, 0, 0.0981], ["Fe", "1b", 0.4892, 0.5, 0.5007], ["Fe", "1b", 0.992, 0.5, 0.6098], ["As", "1a", 0.1955, 0, 0.3828], ["As", "1a", 0.6933, 0, 0.7175], ["As", "1b", 0.3061, 0.5, 0.8702], ["As", "1b", 0.7874, 0.5, 0.2311]]}}, "values": {"formation_energy_eV_per_atom": -0.214, "energy_above_hull_meV_per_atom": 29, "cohesive_energy_eV_per_atom": 3.98, "band_gap_eV": 0.0, "states_at_fermi_level_per_eV_per_atom": 0.15, "unenhanced_sommerfeld_coefficient_mJ_per_K2_per_mol_of_atoms": 0.34, "density_g_per_cm3": 7.33, "volume_Å3_per_atom": 14.68, "magnetic_order": "ferrimagnetic", "kind_of_order_is_decided_in_this_method": false, "net_moment_μB_per_formula_unit": 3.06, "dimensions_of_bonding": 3, "is_polar": true, "nearest_neighbours_Å": {"Fe–As": 2.36, "V–As": 2.44}, "neighbours": {"V": "6 As at 2.44 to 2.59 Å and 4 Fe (1 at 2.77, 1 at 2.85 and 2 at 3.06 Å) [VAs₆ octahedron, angles 75 to 100°]", "Fe1": "6 As at 2.42 to 2.55 Å and 2 V at 2.77 and 2.85 Å [FeAs₆ octahedron, angles 74 to 98°]", "Fe2": "6 As (1 at 2.37, 4 at 2.45 and 1 at 2.50 Å) and 2 Fe at 2.82 and 2.85 Å [FeAs₆ octahedron, angles 74 to 101°]", "Fe3": "6 As at 2.36 to 2.63 Å, 2 Fe at 2.82 and 2.85 Å and 2 V at 3.06 Å [FeAs₆ octahedron, uneven bonds, angles 74 to 104°]", "As1 and As2": "5 Fe at 2.43 to 2.55 Å and 1 V at 2.44 to 2.59 Å", "As3": "4 Fe (1 at 2.36, 2 at 2.42 and 1 at 2.50 Å) and 2 V at 2.52 Å", "As4": "4 Fe (1 at 2.37, 2 at 2.50 and 1 at 2.63 Å) and 2 V at 2.49 Å"}, "shortest_distances_of_other_pairs_Å": {"V–V": 3.4}, "lowest_mixture_of_other_formulas": [{"formula": "FeAs", "space_group": "Pnma", "share_of_atoms": 0.75, "formation_energy_eV_per_atom": -0.105, "structure_is_from": "the Materials Project"}, {"formula": "VAs", "space_group": "Cmcm", "share_of_atoms": 0.25, "formation_energy_eV_per_atom": -0.658, "structure_is_from": "the Materials Project"}], "energy_above_that_mixture_meV_per_atom": 29}, "notes_on_the_results": {"notes": ["Through its 6 As, V shares faces with 2 Fe, edges with 2 V and 4 Fe, and corners with 12 Fe. Through its 6 As, Fe1 shares faces with 2 V, edges with 6 Fe, and corners with 4 V and 8 Fe (Fe–As–Fe 125 to 137°). Through its 6 As, Fe2 shares faces with 2 Fe, edges with 6 Fe, and corners with 8 V and 4 Fe (Fe–As–Fe 127 to 129°). Through its 6 As, Fe3 shares faces with 2 Fe, edges with 4 V and 2 Fe, and corners with 12 Fe (Fe–As–Fe 125 to 137°).", "The magnetic order is undecided, since the lowest states are too close to rank with confidence.", "It has no gap, as the valence and conduction bands overlap, by at least 0.40 eV."]}, "run_times": {"relaxation_and_ground_state": ["The learned potential PET-OMat, first guess at the structure, which DFT may not use (8 atoms): 8 s on 4 vCPUs (AMD EPYC).", "r²SCAN single point, 2 runs (8 atoms): 15 s (80 k-points, spin-polarised) and 20 s (400 k-points, light settings) on 4 vCPUs (AMD EPYC).", "r²SCAN single point, 55 runs (spin-polarised): from 9 s (8 atoms, 320 k-points, light settings) to 89 s (16 atoms, 192 k-points, light settings) on 16 vCPUs, summing to 21 min.", "r²SCAN relaxation, 4 runs (spin-polarised): from 31 s (8 atoms, 320 k-points, 8 steps) to 76 s (16 atoms, 160 k-points, 9 steps) on 16 vCPUs (AMD EPYC), summing to 3.4 min.", "r²SCAN single point with band energies, 3 runs (8 atoms, 720 k-points, spin-polarised): from 23 s (bands at 15 k-points) to 47 s (bands at 497 k-points) on 16 vCPUs, summing to 1.8 min.", "Together these used 6.9 vCPU-hours."]}}